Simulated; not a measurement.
{"formula": "Y6Mg5Zn", "space_group": "Cmmm", "property": "surface energy and work function", "of": {"face": "(0 0 1)", "terminations": ["3 Y, with Mg2Zn at 1.83 Å beneath it as cut", "3 Mg, with 3 Y at 1.95 Å beneath it as cut"]}, "method": {"name": "r²SCAN on a slab", "program": "dft", "known_error": "In our r²SCAN tests, work functions were 0.2 eV too low on average and up to 0.7 (37 faces of 16 crystals), and five elements' mean surface energies within 21% of measurement; compounds' are untested."}, "notes": ["The surface stress is rough: in our test on one face of a metal, it went from 0.8 to 1.9 N/m with the mesh and the thickness.", "The cut breaks 28.2 Y–Mg (3.22 to 3.36 Å) bonds per nm², for the two new faces together.", "The slab's two sides differ, so its energy and stress are their means, and any pair of numbers is in the order of the terminations.", "The slab is bare and stoichiometric. A learned potential (PET-OMat) chose its cut and starting positions, from which r²SCAN relaxed it, with its middle held. A reconstruction may have been missed, and no other thickness was tried."], "values": {"mean_surface_energy_J_per_m2": 1.02, "work_function_eV": [3.0, 3.48], "mean_tensile_surface_stress_averaged_over_directions_N_per_m": 1.5, "outer_atoms_move_out_from_slab_middle_A": [{"Y": {"least": -0.18, "greatest": -0.07}}, {"Mg": 0.09}]}, "structure": {"cell": {"a": 5.324, "b": 16.002, "c": 7.56}, "sites": [["Y", "4k", 0, 0, 0.262], ["Y", "8n", 0, 0.3395, 0.2565], ["Mg", "2b", 0.5, 0, 0], ["Mg", "4i", 0, 0.1693, 0], ["Mg", "4j", 0, 0.1734, 0.5], ["Zn", "2c", 0.5, 0, 0.5]], "relaxed_in": "r²SCAN", "starting_structure": "a calculated one from the Alexandria database", "slab": {"atoms": 24, "thickness_A": 15.1, "surface_cell": {"a": 5.32, "b": 8.43, "gamma": 108.4}}}, "ground_state": {"method": "r²SCAN", "program": "dft", "energy_above_hull_meV_per_atom": 14, "magnetic_order": "none"}, "run_times": {"this_property": ["The learned potential PET-OMat, first guess at the structure, which DFT may not use (12 atoms): 9 s on 4 vCPUs (AMD EPYC).", "The learned potential PET-OMat, screening and relaxations of candidate slabs, 3 runs (at most 112 atoms): from 29 s (1 face) to 3.3 min (14 faces) on 16 vCPUs (AMD EPYC), summing to 4.6 min.", "r²SCAN relaxation in a fixed cell, 3 runs (cell with vacuum): from 28 s (24 atoms, 35 k-points, 5 steps) to 1.7 min (48 atoms, 15 k-points, 6 steps) on 16 vCPUs (Intel Xeon), summing to 3.4 min.", "r²SCAN single point, 6 runs: from 22 s (24 atoms, 88 k-points, cell with vacuum) to 2.9 min (12 atoms, 800 k-points) on 16 vCPUs, summing to 7.2 min.", "Together these used 4.1 vCPU-hours.", "These runs were for 3 cuts of its faces together."]}}